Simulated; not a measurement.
{"formula": "K3GaSb2", "space_group": "Ibam", "property": "orbital make-up of the electronic states", "method": {"name": "r²SCAN+rVV10, with Löwdin's projections of the states", "program": "our DFT code", "known_error": "In our tests on 61 crystals, our DFT code and VASP agreed within 0.05 eV on a centre and 1 point on a share nine times in ten, but another choice of orbitals often changes a share by 10 to 60% of itself, and typically moves a centre by 0.1 eV, or by 0.3 for an early metal's d and 0.7 for a metal's p."}, "notes": ["Our DFT code projects the states on free atoms' orbitals, made orthogonal by Löwdin's method, and our own script averages over energy, so counts and shares are approximate.", "A shell's centre is the mean energy of the middle 80% of its filled states, over all its element's atoms, and its marks are the means around their 10% and 90% points. Its count includes its share of the bonds, so a formally empty shell has one too.", "Energies are from the valence-band top, and states are counted down to −17 eV. A shell may have gaps between its marks, so its centre is a mean and needn't be a level. Weight in a distant band can pull a mark far out, and the centre too.", "The shares of the highest filled and the lowest empty state are means over any states that are degenerate with them. Those within 0.3 eV can differ, since a flatter band nearby can outweigh that state.", "The rest of the states lies in shells that aren't named, such as most elements' outer s, or in no orbital, as between the atoms. At the lowest empty state it is so large that the named shells are a poor description. Most metals' empty p shells aren't projected on, so their neighbours' counts and shares take in part of that weight.", "These states are calculated without spin–orbit coupling, which would split Sb 5p.", "The remaining notes are on the crystal's structure and ground state.", "Without spin–orbit coupling, a narrow gap in r²SCAN+rVV10 of a compound of Sb, Te, Hg or Tl can be too wide as well as too narrow."], "structure": {"cell": {"a": 8.517, "b": 14.477, "c": 7.229}, "sites": [["K", "4a", 0, 0, 0.25], ["K", "8j", 0.1906, 0.3259, 0], ["Ga", "4b", 0.5, 0, 0.25], ["Sb", "8j", 0.1854, 0.5921, 0]], "relaxed_in": "r²SCAN+rVV10", "starting_structure": "a calculated one from the Open Quantum Materials Database"}, "values": {"filled_shells": {"K 3p": {"electrons_per_atom": 6.0, "centre_eV": -14.74, "lower_mark_eV": -14.9, "upper_mark_eV": -14.6}, "Ga 4s": {"electrons_per_atom": 1.2, "centre_eV": -6.08, "lower_mark_eV": -9.7, "upper_mark_eV": -4.2}, "Ga 4p": {"electrons_per_atom": 2.1, "centre_eV": null, "lower_mark_eV": null, "upper_mark_eV": -0.9}, "Sb 5s": {"electrons_per_atom": 1.6, "centre_eV": -8.16, "lower_mark_eV": -9.6, "upper_mark_eV": -4.8}, "Sb 5p": {"electrons_per_atom": 4.2, "centre_eV": -1.17, "lower_mark_eV": -3.7, "upper_mark_eV": -0.2}}, "shares_within_0.3_eV_of_the_valence_band_top_percent": {"Sb 5p": 90, "Ga 4p": 2, "the rest": 7}, "shares_within_0.3_eV_of_the_conduction_band_bottom_percent": {"Sb 5p": 31, "Ga 4s": 25, "Ga 4p": 3, "Sb 5s": 2, "the rest": 38}, "shares_of_the_highest_filled_state_percent": {"Sb 5p": 94, "the rest": 5}, "shares_of_the_lowest_empty_state_percent": {"Sb 5p": 28, "Ga 4s": 25, "Ga 4p": 3, "Sb 5s": 3, "the rest": 42}}, "ground_state": {"method": "r²SCAN+rVV10", "program": "our DFT code", "energy_above_hull_meV_per_atom": 14, "magnetic_order": "none"}, "notes_on_the_results": {"notes": ["Part of Ga 4p lies far down, among the s bands, which pull its lower mark down to −8.6 eV, and can pull its centre too, which comes out at −3.43 eV, so neither is given as a value.", "The highest energy at which K 3p holds most of the states is −14.59 eV, and the next band begins 4.70 eV above that."]}, "run_times": {"this_property": ["Our DFT code, r²SCAN+rVV10 single point with density of states (12 atoms, 5×5×5 k-mesh, 9×9×9 k-mesh for the density of states): 62 s on 16 vCPUs (Intel Xeon)."]}}